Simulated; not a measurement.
{"formula": "Zr5Co2Ir", "space_group": "I4/mcm", "property": "plasma frequency and Fermi velocity", "method": {"name": "r²SCAN", "program": "The DFT code and BoltzTraP2 26.3.1", "known_error": "In our tests on 28 metals, its plasma frequencies missed the measured ones by 13% in the median and were mostly too high, most of all in the magnets Fe and FeSn, at 1.7 and 2.6 times the measured."}, "notes": ["BoltzTraP2 interpolated the bands from 1221 irreducible k-points. The sums over the Fermi surface are at 300 K, without spin–orbit coupling. The plasma frequency is Drude's, unscreened. All electrons are taken to have one mean free path λ, which isn't calculated. Correlations that make electrons heavier are left out.", "The remaining notes are on the crystal's structure and ground state.", "r²SCAN puts the magnetic metals Cr, Fe and Co too low in energy beside many of their compounds, so one that has been made can seem unstable, most of all where that element is among its competing phases."], "values": {"plasma_frequency_eV": 2.43, "rms_fermi_velocity_1e5_m_per_s": 2.24, "resistivity_times_mean_free_path_1e-16_ohm_m2": 20.2, "lowest_plasma_frequency_eV": 2.34, "highest_plasma_frequency_eV": 2.62, "resistivity_times_mean_free_path_along_best_axis_1e-16_ohm_m2": 17.9, "resistivity_times_mean_free_path_along_worst_axis_1e-16_ohm_m2": 21.6}, "structure": {"cell": {"a": 6.596, "c": 13.544}, "sites": [["Zr", "4c", 0, 0, 0], ["Zr", "16l", 0.1697, 0.6697, 0.1453], ["Co", "8h", 0.3705, 0.8705, 0], ["Ir", "4a", 0, 0, 0.25]], "relaxed_in": "r²SCAN", "starting_structure": "a calculated one from the Alexandria database"}, "ground_state": {"method": "r²SCAN", "program": "dft", "energy_above_hull_meV_per_atom": 66, "magnetic_order": "none"}, "notes_on_the_results": {"notes": ["The plasma frequency is 2.34 eV in the ab plane and 2.62 along c, with a root mean square of 2.43. On their own k-mesh, these sums have 0.83 states per eV and atom at the Fermi level.", "The resistivity times λ is 21.6 × 10⁻¹⁶ Ω m² in the ab plane and 17.9 along c, with a harmonic mean of 20.2."]}, "run_times": {"this_property": ["r²SCAN single point with band energies, 10 runs (16 atoms, 147 k-points): from 9 s (bands at 30 k-points) to 45 s (bands at 610 k-points) on 16 vCPUs (AMD EPYC), summing to 5.4 min.", "BoltzTraP2, band interpolation and Boltzmann transport, 5 runs (16 atoms, 12 bands): from 3 s (84 irreducible k-points) to 16 s (1,221 irreducible k-points) on 4 vCPUs (AMD EPYC), summing to 31 s.", "Together these used 88 vCPU-minutes."]}}